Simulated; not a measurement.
{"fragment": "Cl", "formula": "Cl", "covered_by": "Cl*, 6 in the cell, or 5.6 a nm²", "face": "RuAl(100)", "about": "Part of a network of reactions for the thermal atomic layer deposition of RuAl on itself. The slab was cut from the crystal at rev-vdW-DF2's lattice (a = 2.993 Å), and is 8.8 Å thick, with its lowest 57% of atoms held and Al outermost. In rev-vdW-DF2 it had the lowest surface energy of 8 endings of 5 low-index faces that aren't polar, each in its smallest cell, at chemical potentials midway between those of the film's equilibria with its two neighbouring solids. In rev-vdW-DF2's tests of this slab with Cl, CO and an adatom, a finer k-mesh than the energies' moved an energy of adsorption by up to 0.02 eV (0.9%), a wider cell (where the site was the same) by 0.02 eV (0.9%), and more held layers by 0.02 eV (1.2%), where the percentages are of those energies' mean size.", "method": "Plane-wave PAW DFT in our DFT code. rev-vdW-DF2 made the structures and vibrations, from starts that learned potentials proposed, and r²SCAN+rVV10, optB88-vdW and RPBE are single points on those structures. optB88-vdW is close kin to rev-vdW-DF2, so their agreement shows little. RPBE has no dispersion, so it binds large fragments too weakly, to the slab and to each other. A star marks what is adsorbed. Energies are electronic, with no zero-point energy unless they say so. PET-MAD ran with D3 dispersion. The slab is Al48Ru36, with its lowest 48 atoms held, in a cell of 1.07 nm² by 25 Å, with a dipole correction. Its k-mesh is 2×2 shifted for structures and 3×3 for energies, which are extrapolated from a Gaussian smearing of 0.2 eV. Each energy had a search for lower electronic states. rev-vdW-DF2's also tested for a magnet, and the other methods have spin only where it found one. In a bond or a structure the slab's atoms are marked (s) and the layer's (l), and z is from the slab's highest atom under the layer alone. Atoms count as bonded within 1.22 times the sum of their covalent radii plus 0.1 Å, and hollows of different stacking aren't told apart. Wavenumbers are with the slab held still, so by the reduced mass the stretch of a bond to one of its atoms is too low, by up to about half where that atom is much the lighter. The layer is held still too, so the stretch of a heavy atom's bond to one of its light atoms can be several times too low. The layer's copies are spectators, and whatever the equation names is added to them. Every structure has that same count, which stay whole on the slab but are arranged anew, and its energy is taken against the layer alone, as its own search arranged it, which needn't be the lowest way. What is added can squeeze the spectators into the rest of a small cell, which can cost more than on a wide face at this coverage. Only a metal atom that is added, bare or in a complex, may bond to spectators, and not if one of its ligands is their like. Any other bond to one counts as another species, and so as another step. Whether such a layer would form, or last at a process's temperature, isn't tested here.", "the_layer_alone_in_rev-vdW-DF2": {"copies_by_their_bonds": {"Cl to 1 Al": 3, "Cl to 2 Al": 3}}, "known_errors": ["Against 9 binding energies of H, O and small molecules on Ru, Rh and Ir, derived from measurements, the mean absolute error was 0.33 eV (29% of the mean size) in rev-vdW-DF2, 0.49 (43%) in r²SCAN+rVV10, 0.33 (29%) in optB88-vdW and 0.29 (25%) in RPBE. In rev-vdW-DF2, all of them were too strong. RPBE's error is mostly that of NH₃ and two alkanes, which it binds too weakly or not at all. In rev-vdW-DF2, 7 differences between them of over 0.2 eV (0.61 on average) were 25% off, and 100% had the right sign. So rev-vdW-DF2 missed our pass mark (0.2 eV and 25%, with differences under 50% off and 85% right in sign). Trends between faces are barely tested. No measured case had a halogen, a precursor or a large ligand, or was on Mo or a compound.", "That check is of clean faces. Among spectators only two values were checked, water's binding among O on Ru and CO's barrier to burning among O on Rh (with 0.44 of a layer, against the measured 0.5), and the mean absolute error was 0.18 eV (20% of the mean size) in rev-vdW-DF2, 0.33 (37%) in r²SCAN+rVV10, 0.18 (21%) in optB88-vdW and 0.27 (30%) in RPBE. These are too few for a pass.", "A lower arrangement may exist. A fragment that is no step's reactant has seldom had such a start.", "Of 161 random states and tops on covered faces, a search twice as long from another seed found one lower by over 0.1 eV for 29 (18%), by 1.12 eV at most, and only a higher one for 25. It found one for 1 of the 2 that had none.", "In 14 random cases with no spin in the narrower cells, VASP's r²SCAN+rVV10 gave the saddles' heights over their two ends within 0.008 eV of this program's on average (1.0% of their mean size), and 0.04 eV at worst."], "search": "The learned potential PET-MAD relaxed 68 starts, and then 32 changes to the lowest. Another learned potential relaxed the lowest again. DFT relaxed 6 of the proposed structures.", "reaction": "Cl(g) → Cl*", "its_energy_eV": {"covered": {"rev-vdW-DF2": -3.72, "r²SCAN+rVV10": -3.74, "optB88-vdW": -3.75, "RPBE": -3.21, "range": "0.54 eV, 15% of their mean size (0.03 eV without RPBE)", "signs": "agree"}, "clean": {"rev-vdW-DF2": -4.21, "r²SCAN+rVV10": -4.2, "optB88-vdW": -4.24, "RPBE": -3.91}}, "rise_from_the_clean_face_eV": {"rev-vdW-DF2": 0.49, "r²SCAN+rVV10": 0.46, "optB88-vdW": 0.49, "RPBE": 0.71, "range": "0.25 eV, 47% of their mean size (0.03 eV without RPBE)", "signs": "agree"}, "in_rev-vdW-DF2": {"bonded": "Cl to 1 Al", "bonded_on_the_clean_face": "Cl to 1 Al", "bonds_to_the_slab_Å": {"Cl1–Al(s)": [2.16]}, "bader_charge_e": -0.8, "work_function_eV": {"the_layer_alone": 5.76, "with_it": 6.02}, "to_the_nearest_spectators_Å": ["Cl1–Cl(l) 3.55", "Cl1–Cl(l) 3.69", "Cl1–Cl(l) 3.83"], "structure_Å": "Cl1 0.00 0.00 2.06; Al(s) 0.07 -0.33 -0.08; Cl(l) 3.44 -0.82 1.80; Cl(l) -0.33 -3.67 1.80; Cl(l) -0.96 3.71 2.12"}, "run_times": ["a search for a fragment's layers with the learned potential PET-MAD (104 atoms): 2,814 s on 16 vCPUs (AMD EPYC).", "anneals by molecular dynamics, and relaxations with a learned potential, and not DFT (90 atoms): 114 s on one shared H100.", "relaxations with a learned potential, and not DFT, 2 runs (90 to 91 atoms): 1 to 2 s each on one shared H100.", "rev-vdW-DF2 relaxation of a slab in our DFT code, 11 runs (90 to 91 atoms): 51 to 136 s each on 16 vCPUs (AMD EPYC, Intel Xeon).", "rev-vdW-DF2 single point on a slab in our DFT code, with a search for lower electronic states, 4 runs (90 to 91 atoms): 25 to 383 s each on 16 vCPUs (AMD EPYC, Intel Xeon).", "a search for a fragment's poses with the learned potential PET-MAD (85 atoms): 48 s on 16 vCPUs (AMD EPYC).", "a search for a fragment's poses among spectators with the learned potential PET-MAD (91 atoms): 190 s on 16 vCPUs (AMD EPYC).", "r²SCAN+rVV10 single point on a slab in our DFT code, with a search for lower electronic states, 2 runs (90 to 91 atoms): 163 to 238 s each on 16 vCPUs (AMD EPYC, Intel Xeon).", "optB88-vdW single point on a slab in our DFT code, with a search for lower electronic states, 2 runs (90 to 91 atoms): 56 to 147 s each on 16 vCPUs (AMD EPYC, Intel Xeon).", "RPBE single point on a slab in our DFT code, with a search for lower electronic states, 2 runs (90 to 91 atoms): 41 to 64 s each on 16 vCPUs (AMD EPYC, Intel Xeon).", "rev-vdW-DF2 force constants of an adsorbate by finite differences in our DFT code (91 atoms): 148 s on 16 vCPUs (Intel Xeon)."]}